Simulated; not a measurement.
{"formula": "Ca2Co5B4", "space_group": "Fmmm", "property": "plasma frequency and Fermi velocity", "method": {"name": "r²SCAN", "program": "The DFT code and BoltzTraP2 26.3.1", "known_error": "In our tests on 28 metals, its plasma frequencies missed the measured ones by 13% in the median and were mostly too high, most of all in the magnets Fe and FeSn, at 1.7 and 2.6 times the measured."}, "notes": ["BoltzTraP2 interpolated the bands from 1984 irreducible k-points. The sums over the Fermi surface are at 300 K, without spin–orbit coupling. The plasma frequency is Drude's, unscreened. All electrons are taken to have one mean free path λ, which isn't calculated. Correlations that make electrons heavier are left out.", "These are the figures of the magnetic order that is given, and can change much with that order.", "The remaining notes are on the crystal's structure and ground state.", "r²SCAN puts the magnetic metals Cr, Fe and Co too low in energy beside many of their compounds, so one that has been made can seem unstable, most of all where that element is among its competing phases."], "caution": "The crystal's structure or ground state is in some doubt; see the notes after the results.", "structure": {"cell": {"a": 5.068, "b": 9.309, "c": 10.447}, "sites": [["Ca", "8i", 0, 0, 0.3551], ["Co", "4a", 0, 0, 0], ["Co", "8e", 0.25, 0.25, 0], ["Co", "8f", 0.25, 0.25, 0.25], ["B", "16m", 0, 0.162, 0.1287]], "relaxed_in": "r²SCAN", "starting_structure": "a calculated one from the Open Quantum Materials Database"}, "values": {"plasma_frequency_eV": 2.94, "rms_fermi_velocity_1e5_m_per_s": 2.62, "resistivity_times_mean_free_path_1e-16_ohm_m2": 16.9, "lowest_plasma_frequency_eV": 2.63, "highest_plasma_frequency_eV": 3.1, "resistivity_times_mean_free_path_along_best_axis_1e-16_ohm_m2": 15.5, "resistivity_times_mean_free_path_along_worst_axis_1e-16_ohm_m2": 19.4, "spin_polarisation_of_current_percent": -4}, "ground_state": {"method": "r²SCAN", "program": "dft", "energy_above_hull_meV_per_atom": 33, "magnetic_order": "ferromagnetic", "kind_of_order_is_decided_in_this_method": false}, "notes_on_the_results": {"notes": ["The plasma frequency is 3.10 eV along c, 3.06 along a and 2.63 along b, with a root mean square of 2.94.", "The resistivity times λ is 15.5 × 10⁻¹⁶ Ω m² along a, 16.4 along c and 19.4 along b, with a harmonic mean of 16.9.", "The mean plasma frequency is 2.04 eV for the majority spin and 2.12 eV for the minority spin, which add in squares. In these sums the two spins have 0.24 and 0.30 states per eV and atom, with root-mean-square velocities of 2.74 and 2.53 × 10⁵ m/s. With one relaxation time, the current's spin polarisation is 4%, in favour of the minority spin.", "The remaining notes are on the crystal's structure and ground state.", "DFT often gives a metal weak moments that the real one lacks, so this one's may not be real."]}, "run_times": {"this_property": ["r²SCAN single point with band energies, 10 runs (11 atoms, 768 k-points, spin-polarised): from 32 s (bands at 115 k-points) to 49 s (bands at 320 k-points) on 16 vCPUs (AMD EPYC), summing to 6.4 min.", "BoltzTraP2, band interpolation and Boltzmann transport, 4 runs (11 atoms, 15 bands): from 5 s (115 irreducible k-points) to 27 s (1,984 irreducible k-points) on 4 vCPUs (AMD EPYC), summing to 46 s.", "Together these used 1.8 vCPU-hours."]}}